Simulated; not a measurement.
{"formula": "Zr2MoPt", "space_group": "P4/mmm", "property": "electric field gradients and quadrupole couplings", "method": {"name": "r²SCAN", "program": "dft", "known_error": "These runs use's own PAW data, which differ from the ground state's."}, "notes": ["The gradients are for atoms at rest. Vzz is the tensor's principal value of largest size. A coupling is the size of eQVzz/h, for the isotope's tabulated quadrupole moment Q (Stone, IAEA, INDC(NDS)-0833, 2021).", "Spin–orbit coupling is left out, which can move the gradients at and beside Pt. In our tests it moved some heavy elements' by next to nothing, and Bi's in Bi₂Se₃ by over half.", "We haven't compared a gradient at Pt with measurement, so the known error doesn't cover it."], "caution": "Some of these results are doubtful; see the notes after them.", "structure": {"cell": {"a": 3.365, "c": 6.525}, "sites": [["Zr", "2g", 0, 0, 0.2443], ["Mo", "1c", 0.5, 0.5, 0], ["Pt", "1d", 0.5, 0.5, 0.5]], "relaxed_in": "r²SCAN", "starting_structure": "a calculated one from the Alexandria database"}, "values": {"sites": {"Zr": {"Vzz_1e21_V_per_m2": 3.09, "asymmetry": 0.0, "isotope": "91Zr", "quadrupole_coupling_size_MHz": 13.1, "highest_NQR_line_MHz": 3.94}, "Mo": {"Vzz_1e21_V_per_m2": 7.18, "asymmetry": 0.0, "isotope": "95Mo", "quadrupole_coupling_size_MHz": 3.82, "highest_NQR_line_MHz": 1.15}, "Pt": {"Vzz_1e21_V_per_m2": -28.2, "asymmetry": 0.0, "Vzz_axis": "along c"}}}, "ground_state": {"method": "r²SCAN", "program": "dft", "energy_above_hull_meV_per_atom": 38, "magnetic_order": "none"}, "notes_on_the_results": {"notes": ["By Löwdin's projections in the DFT code, Pt's d orbitals hold 8.96 electrons, and dxy + dx²−y² − (dxz + dyz)/2 − dz² is +0.07, with z along the axis of Vzz. These counts move charge from anions to cations, so they compare only between sites with like neighbours, and to about 0.03 electron. A positive imbalance makes Vzz more positive, but uneven p orbitals, which aren't counted, often outweigh it.", "The gradient at Pt is what is left of large parts that cancel.", "At Zr and Mo, a coarser mesh of k-points may change the gradient by up to a quarter, or by 0.04 × 10²¹ V/m² where it is small."]}, "run_times": {"this_property": ["r²SCAN single point with electric field gradients (4 atoms, 13,750 k-points): 65 s on 4 vCPUs (Intel Xeon).", "r²SCAN single point with electric field gradients on a coarser k-mesh as a check (4 atoms, 5,202 k-points): 66 s on 4 vCPUs (Intel Xeon).", "r²SCAN single point (4 atoms, 2,744 k-points): 19 s on 4 vCPUs (AMD EPYC).", "Together these used 10 vCPU-minutes."]}}